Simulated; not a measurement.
{"formula": "Pm6UO12", "space_group": "R-3", "property": "relaxed structure and formation energy", "method": {"name": "r²SCAN", "program": "Our DFT code, and our DFT code for spin–orbit coupling", "known_error": "On compounds of Pa to Cm in our tests, with or without rVV10, it missed over 50 measured formation enthalpies by 0.07 to 0.08 eV per atom and 147 volumes by 2.2% on average. Its competing phases and elements may have used any of our builds. Put on one zero, their energies agreed within 0.13 meV per atom in nine of ten, but about one magnetic run in fifty ended in another state."}, "notes": ["A learned potential took the relaxation's first steps, and DFT finished it. No distortion of lower symmetry was looked for, except any that an order of spins or orbitals brings, so the crystal may be unstable against one.", "The values with spin–orbit coupling rest on a further run, with no atom moved. All the others leave it out. With Pa to Cm we haven't tested the coupling's effect on the formation energy against measurement, and it can differ much between functionals and between programs.", "The hull is built from a list of measured and predicted phases of these elements, in the same method. Most of those were relaxed by a learned potential and then loosely by DFT, which in a few left the potential's cell as it was.", "The density takes Pm's mass number as 145.", "A label such as O1 counts that element's sites, in the structure's order.", "The formation energy is relative to double hcp Pm, α-U and O₂ molecules.", "Our list of phases has no other structure of this formula, so none was compared.", "Pm is calculated as trivalent, with its 4f electrons held in the core, so their moment and levels are left out. Its PAW file is pslibrary's, regenerated with an added f projector that was set by agreement with VASP.", "Where empty 5f levels set the gap, that in r²SCAN can be far narrower than a hybrid functional's, and we haven't tested it against measurement."], "structure": {"cell": {"a": 10.238, "c": 9.697}, "sites": [["Pm", "18f", 0.0416, 0.2537, 0.643], ["U", "3a", 0, 0, 0], ["O", "18f", 0.0341, 0.2231, 0.4004], ["O", "18f", 0.0397, 0.193, 0.8908]], "relaxed_in": "r²SCAN", "before_relaxation": {"source": "a calculated one from the Alexandria database", "space_group": "R-3", "cell": {"a": 10.279, "c": 9.748}, "sites": [["Pm", "18f", 0.041, 0.2532, 0.6425], ["U", "3a", 0, 0, 0], ["O", "18f", 0.0336, 0.2229, 0.4003], ["O", "18f", 0.0377, 0.1923, 0.8902]]}}, "values": {"formation_energy_eV_per_atom": -3.709, "energy_above_hull_meV_per_atom": 0, "band_gap_eV": 2.02, "gap_is_direct": false, "least_direct_gap_eV": 2.05, "density_g_per_cm3": 7.35, "volume_Å3_per_atom": 15.44, "magnetic_order_without_4f_moments": "none", "formation_energy_with_spin_orbit_eV_per_atom": -3.726, "band_gap_with_spin_orbit_eV": 1.94, "least_direct_gap_with_spin_orbit_eV": 1.96, "dimensions_of_bonding": 3, "is_polar": false, "nearest_neighbours_Å": {"U–O": 2.09, "Pm–O": 2.3}, "neighbours": {"Pm": "7 O at 2.30 to 2.75 Å", "U": "6 O at 2.09 Å [UO₆ octahedron, angles 83 to 97°]", "O1": "4 Pm (1 at 2.30, 2 at 2.35 and 1 at 2.37 Å)", "O2": "1 U at 2.09 Å and 3 Pm (1 at 2.47, 1 at 2.48 and 1 at 2.75 Å)"}, "shortest_distances_of_other_pairs_Å": {"Pm–Pm": 3.68, "Pm–U": 3.77}, "lowest_mixture_of_other_formulas": [{"formula": "Pm2O3", "space_group": "Ia-3", "share_of_atoms": 0.526, "formation_energy_eV_per_atom": -3.675, "structure_is_from": "the Materials Project"}, {"formula": "Pm2UO6", "space_group": "Immm", "share_of_atoms": 0.474, "formation_energy_eV_per_atom": -3.664, "structure_is_by_analogy": true}], "energy_above_that_mixture_meV_per_atom": -40}, "notes_on_the_results": {"notes": ["The earlier builds can't add it with PAW files that hold 4f electrons in the core. The two runs' gaps are 1.97 eV with the coupling and 2.06 eV without it, and the gap that is given adds that change to the ground state's own.", "Through its 7 O, Pm shares edges with 8 Pm and 1 U, and corners with 2 Pm and 1 U. Through its 6 O, U shares edges with 6 Pm, and corners with 6 Pm.", "The relaxed crystal is itself among the listed phases, one built by analogy with a form of Y₆UO₁₂.", "Formation energies here have false steps from one lanthanide to the next. In our tests against measurement, and relative to La₂O₃, the sesquioxides in plain r²SCAN are bound too weakly by 0.4 eV for each Pr, 0.25 for Nd and 0.1 for Sm, and too strongly for Tb to Tm. The steps are smaller in alloys. The energy above the hull mostly cancels these steps. These calculations overstate the lanthanides' contraction. In our r²SCAN tests against measured cells, insulators' volumes were typically 2% too large with Pr or Nd and 1 to 2% too small with Dy to Tm, against 0.5% too large with Y, La or Lu.", "Promethium and uranium have no stable isotopes, so this crystal is radioactive.", "No moments survive from a start with parallel spins.", "The band gap is indirect, from a point near k = (0.71, −0.49, 0.02) to the zone-boundary point k = (0, 1, 0.5). The least direct gap lies at a point near k = (0.69, −0.51, 0.2). Here k is in the reciprocal axes of the conventional cell."]}, "run_times": {"relaxation_and_ground_state": ["The learned potential PET-OMat, first guess at the structure, which DFT may not use (19 atoms): 9 s on 4 vCPUs (Intel Xeon).", "Our DFT code, r²SCAN single point (19 atoms, 54 k-points, spin-polarised): 30 s on 4 vCPUs (Intel Xeon).", "Our DFT code, r²SCAN single point (19 atoms, 162 k-points): 10 s on 16 vCPUs (Intel Xeon).", "Our DFT code, r²SCAN relaxation (19 atoms, 54 k-points, 9 steps): 18 s on 16 vCPUs (AMD EPYC).", "Our DFT code, r²SCAN single point with band energies (19 atoms, 54 k-points, bands at 33 k-points): 4 s on 16 vCPUs (AMD EPYC).", "Our DFT code, r²SCAN single point with band energies (19 atoms, 54 k-points, bands at 19 k-points): 23 s on 4 vCPUs (Intel Xeon).", "Our DFT code, r²SCAN single point with band energies (19 atoms, 3×3×3 k-mesh, bands at 12 k-points): 51 s on 4 vCPUs (Intel Xeon).", "Our DFT code, r²SCAN+SOC single point with band energies (19 atoms, 3×3×3 k-mesh, bands at 12 k-points, with a search for the band edges over many further k-points): 99 s on 4 vCPUs (Intel Xeon).", "Together these used 23 vCPU-minutes."]}}